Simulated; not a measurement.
{"formula": "Fe3RuIr4", "space_group": "Pmma", "property": "Bader charges", "method": {"name": "r²SCAN, with Bader's analysis of the density", "program": "our DFT code", "known_error": "In our tests on over 100 crystals, our DFT code's and VASP's mean charges of an element differed by 0.01 e in the median, and by about 0.3 e at most, in perchlorates, where our DFT code's match a calculation with all the electrons."}, "notes": ["Sites are numbered by element in the order of the structure's list, and are given only where an element's atoms differ by 0.05 e or more.", "A Bader charge is not an oxidation state: in a salt it's usually smaller, and in an alloy it also counts how the atoms share the space.", "Our own script averages the atoms' charges, and gives any maximum of the density on a bond between two like atoms of a non-metal or metalloid to those atoms.", "Electrons between the atoms, as in an electride, count as an atom's unless the density has a maximum there.", "The values leave out spin–orbit coupling.", "The remaining notes are on the crystal's structure and ground state.", "r²SCAN puts the magnetic metals Cr, Fe and Co too low in energy beside many of their compounds, so one that has been made can seem unstable, most of all where that element is among its competing phases.", "r²SCAN can give a metal moments that are too large, or that the real one lacks, and can choose the wrong order."], "caution": "The crystal's structure or ground state is in some doubt; see the notes after the results.", "structure": {"cell": {"a": 8.67, "b": 5.442, "c": 4.555}, "sites": [["Fe", "2a", 0, 0, 0], ["Fe", "2e", 0.25, 0, 0.3592], ["Fe", "2f", 0.25, 0.5, 0.3453], ["Ru", "2b", 0, 0.5, 0], ["Ir", "4h", 0, 0.2486, 0.5], ["Ir", "4k", 0.25, 0.2459, 0.8559]], "relaxed_in": "r²SCAN", "starting_structure": "a calculated one from the Alexandria database"}, "values": {"mean_charges_e": {"Fe": 0.74, "Ru": 0.15, "Ir": -0.59}, "charges_of_unlike_sites_e": {"Fe1": 0.69, "Fe2": 0.75, "Fe3": 0.78}, "mean_basin_volumes_Å3": {"Fe": 9.5, "Ru": 13.2, "Ir": 16.4}}, "ground_state": {"method": "r²SCAN", "program": "our DFT code", "energy_above_hull_meV_per_atom": 71, "magnetic_order": "antiferromagnetic", "kind_of_order_is_decided_in_this_method": false}, "notes_on_the_results": {"notes": ["The remaining notes are on the crystal's structure and ground state.", "The magnetic order is undecided, since the lowest states are too close to rank with confidence."]}, "run_times": {"this_property": ["Our DFT code, r²SCAN single point with Bader charges (32 atoms, 224 k-points, spin-polarised): 2.9 min on 16 vCPUs (Intel Xeon)."]}}